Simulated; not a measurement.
{"formula": "Ba2Sr", "space_group": "I4/mmm", "property": "orbital make-up of the electronic states", "method": {"name": "r²SCAN, with Löwdin's projections of the states", "program": "our DFT code", "known_error": "In our tests on 61 crystals, our DFT code and VASP agreed within 0.05 eV on a centre and 1 point on a share nine times in ten, but another choice of orbitals often changes a share by 10 to 60% of itself, and typically moves a centre by 0.1 eV, or by 0.3 for an early metal's d and 0.7 for a metal's p."}, "notes": ["Our DFT code projects the states on free atoms' orbitals, made orthogonal by Löwdin's method, and our own script averages over energy, so counts and shares are approximate."], "caution": "The crystal's structure or ground state is in some doubt; see the notes after the results.", "structure": {"cell": {"a": 5.009, "c": 15.309}, "sites": [["Ba", "4e", 0, 0, 0.3381], ["Sr", "2a", 0, 0, 0]], "relaxed_in": "r²SCAN", "starting_structure": "a calculated one from the Open Quantum Materials Database"}, "values": {"filled_shells": null, "shares_at_the_fermi_level_percent": null}, "ground_state": {"method": "r²SCAN", "program": "our DFT code", "energy_above_hull_meV_per_atom": 1, "magnetic_order": "ferromagnetic"}, "notes_on_the_results": {"notes": ["A run for this analysis departs from the ground state's: the energy differs by over 25 meV per atom. So one of the two isn't converged, or they are in different states. For that reason its figures, which follow, don't count as the crystal's values. Filled states per atom, of the shells that this analysis covers, with their centre, and in brackets their mean energies around the 10% and the 90% mark: Ba 5p, 6.0 electrons at −14.71 eV (−14.84 to −14.62). Energies are from the Fermi level, and states are counted down to −17 eV. A shell may have gaps between its marks, and a little weight in a distant band can pull either one far out.", "A run for this analysis departs from the ground state's: the energy differs by over 25 meV per atom. So one of the two isn't converged, or they are in different states. For that reason its figures, which follow, don't count as the crystal's values. States at the Fermi level, per eV and per atom of each element: Ba 5d 0.742 and Sr 4d 0.513. So the states there are 66% Ba 5d, 23% Sr 4d and 11% in other orbitals. The d shells of Ba and Sr are wide enough to take in part of their neighbours' states, so their shares can be too high. All the states, of both spins, per eV and atom: 0.745 at the Fermi level. Below it they average 1.634 over 0.3 eV and 1.043 over 1.5 eV, and above it 1.518 and 2.071. Averaged over about 0.1 eV, the curve that gives those means has 1.231 at its own Fermi level, so the figures at the Fermi level depend much on how the states are smeared and sampled. Within 1.5 eV of the Fermi level, and averaged over about 0.1 eV, that density is highest (2.67) at +0.65 eV. It is lowest (0.52) at the lower end of that range.", "The remaining notes are on the crystal's structure and ground state.", "DFT often gives a metal weak moments that the real one lacks, so this one's may not be real."]}, "run_times": {"this_property": ["Our DFT code, r²SCAN single point with density of states, 4 runs (3 atoms, 14×14×14 k-mesh for the density of states, spin-polarised): from 27 s (8×8×8 k-mesh) to 37 s (11×11×11 k-mesh) on 16 vCPUs (AMD EPYC), summing to 2.2 min.", "Of these, the runs added for the analysis of the shells (methods run: r²SCAN) used 18 vCPU-minutes.", "Of these, the runs added for the analysis of the Fermi level (methods run: r²SCAN) used 17 vCPU-minutes.", "A calculation may also rest on runs that weren't added for it."]}}